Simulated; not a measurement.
{"formula": "In2GaF5", "space_group": "C2/c", "property": "point defect", "of": {"defect": "interstitial Ga"}, "method": {"name": "HSE06 supercell at one k-point, with the atoms held where r²SCAN+rVV10 left them after a search in PBEsol, and corrected for its size", "program": "VASP 6.6.1, with our DFT code for the band gap and the permittivities, and pydefect 0.10.1 for the correction"}, "notes": ["Charges from +3 to −1 were calculated, in a supercell of 80 atoms whose images lie 10.8 Å apart. There, at one mean-value k-point, away from Γ, VASP relaxed twelve defect structures with PBEsol, and then, with r²SCAN+rVV10, the best at each charge that the defect held. A relaxation stops, often at its first step in the second functional, once it is predicted to gain under 4 meV more in the first or 8 meV in the second, and that gain is counted. One that runs out of steps may have up to 50 meV left. The size correction (after Kumagai and Oba) uses a static permittivity of 12 to 40 by axis.", "Each charge's spin was chosen at a k-point that splits degenerate levels, and in PBEsol unless another came close there, so a higher one may be the true one. Only its likeliest places were calculated, so a lower one may have been missed. Only the nearest neighbours are listed, so longer bonds may be left out.", "The remaining notes are on the crystal's structure and ground state.", "The gap of a halide in r²SCAN+rVV10 is typically 25 to 35% too narrow, by our tests."], "caution": "Some of these results are doubtful; see the notes after them.", "structure": {"cell": {"a": 17.785, "b": 4.967, "c": 7.229, "beta": 123.61}, "sites": [["In", "8f", 0.1591, 0.5361, 0.5122], ["Ga", "4a", 0, 0, 0], ["F", "4e", 0, 0.8447, 0.25], ["F", "8f", 0.062, 0.3107, 0.1622], ["F", "8f", 0.111, 0.1574, 0.6039]], "relaxed_in": "r²SCAN+rVV10", "starting_structure": "a calculated one from the Alexandria database"}, "values": {"host_band_gap_eV": 2.91, "stable_charges": [3, 1, 0, -1], "transition_levels": [{"charges": "+3/+1", "above_valence_band_eV": 0.76, "below_conduction_band_eV": 2.15}, {"charges": "+1/0", "above_valence_band_eV": 2.01, "below_conduction_band_eV": 0.9}, {"charges": "0/-1", "above_valence_band_eV": 2.04, "below_conduction_band_eV": 0.87}]}, "ground_state": {"method": "r²SCAN+rVV10", "program": "our DFT code", "energy_above_hull_meV_per_atom": 35, "magnetic_order": "none"}, "notes_on_the_results": {"notes": ["VASP then ran HSE06 on five of the defect's structures and on the perfect cell, with the atoms held. Those are the states that were stable in r²SCAN or might become so, and the hybrid hasn't tested any other charge. The valence-band top is the perfect cell's highest level, moved by r²SCAN's step from its k-point to the true top, and the gap of 2.9 eV is HSE06's by our DFT code.", "As the Fermi level rises through the gap, the defect's charge goes from +3 to +1, then 0, then −1. (+3/+1) lies 0.76 eV above the valence-band top and 2.15 eV below the conduction-band bottom. It takes more than one electron at once (negative U), and there the charge +2 lies 0.36 eV higher. (+1/0) lies 2.01 eV above the valence-band top and 0.90 eV below the conduction-band bottom. (0/−1) lies 2.04 eV above the valence-band top and 0.87 eV below the conduction-band bottom.", "Counting from the valence-band top, the study from r²SCAN+rVV10's energies, in the same gap, has (+3/+1) at 0.64 eV; (+1/0) at 1.96 eV; (0/−1) at 2.01 eV.", "At a charge of +3, it has 3 F at 2.01 to 2.19 Å, and one F atom has moved 0.9 Å towards it. At a charge of +1, it has 2 F at 2.07 to 2.15 Å, and one In atom has moved 1.1 Å away from it. At a charge of 0, with one unpaired electron and 69% of the atoms' spin on three In and one Ga, it has 2 F at 2.08 to 2.28 Å, and one In atom has moved 1.0 Å away from it. At a charge of −1, it has 1 F at 2.14 Å, and 2 In atoms have moved 0.9 Å off their sites.", "At a charge of −1 at least one starting structure didn't settle, or rearranged the whole cell, and is left out.", "The charge 0 is stable by only 0.02 eV, which is within this method's error, so it may not be stable at all. In the study in r²SCAN, the last hole at a charge of +3 is bound hardly more deeply, if at all, than one that traps itself in the perfect crystal, which gains 0.69 eV with its self-interaction avoided. So it may belong or pass to the host, and that charge may not be stable. HSE06 often makes so wide a gap too narrow, by a few tenths of an eV or, in the widest, by over 2 eV, so levels may lie further from one edge or both than is given, and one just inside the true gap may be missed.", "The remaining notes are on the crystal's structure and ground state.", "The crystal's relaxation moved far from the starting structure."], "on_the_method": {"known_error": "This sort of defect wasn't checked systematically, but donors' levels deeper than 0.1 eV were 0.3 eV from measured ones on average, and anion vacancies' 0.5 eV."}}, "run_times": {"this_property": ["Our DFT code, r²SCAN single point (16 atoms, 50 k-points): 10 s on 4 vCPUs (AMD EPYC).", "Our DFT code, r²SCAN single point (16 atoms, 160 k-points): 9 s on 16 vCPUs (AMD EPYC).", "Our DFT code, r²SCAN single point with band energies (16 atoms, 50 k-points, bands at 102 k-points): 12 s on 16 vCPUs (AMD EPYC).", "Our DFT code, r²SCAN single point with band energies, 2 runs (16 atoms, 50 k-points): 13 s (bands at 17 k-points) and 16 s (bands at 31 k-points) on 4 vCPUs (AMD EPYC).", "Our DFT code, HSE06 single point with band energies (16 atoms, 50 k-points, bands at 4 k-points): 2.8 min on 16 vCPUs (AMD EPYC).", "Our DFT code, r²SCAN single point with band energies (16 atoms, 72 k-points, bands at 4 k-points): 13 s on 4 vCPUs (AMD EPYC).", "Our DFT code, r²SCAN DFPT Γ-point phonons, permittivity and Born charges with their ground state (16 atoms, 72 k-points, further k-points of its own for the field's response): 65 s on 16 vCPUs (AMD EPYC).", "pydefect, finite-size charge corrections, 18 runs: 2 to 4 s each on 4 vCPUs (AMD EPYC), summing to 52 s.", "Its runs, timed or not, include those on the perfect crystal, and the semilocal search for the defect's structures."]}}